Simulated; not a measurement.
{"formula": "TlHgCl3", "space_group": "Pnma", "property": "an insulator's quasiparticle gap, with spin–orbit coupling", "method": {"name": "G₀W₀ with spin–orbit coupling, starting from the crystal as relaxed in r²SCAN+rVV10", "program": "dft", "run_in": "G₀W₀ with spin–orbit coupling", "as_run": ["G₀W₀ from r²SCAN, by the DFT code, on the structure that r²SCAN+rVV10 relaxed in the DFT code, with the screening's full dependence on frequency and without phonons. Each band edge is then moved as spin–orbit coupling moves it in r²SCAN."], "by_quantity": ["band gap, least direct gap: G₀W₀ from r²SCAN, plus r²SCAN's shift by spin–orbit coupling"], "in_general": "One step of many-body perturbation theory corrects the band edges, usually r²SCAN's. With elements beyond Ni, each then moves as spin–orbit coupling moves it in r²SCAN. Excitons and phonons are left out. On 23 heavy-atom crystals it missed measured gaps by 0.2 eV on average and 0.9 at worst, mostly too wide. Beyond those, CsF's was 0.8 too narrow. Copper's filled d levels make gaps about 1 eV too narrow, probably partly because our basis is incomplete. The DFT code calculates the quasiparticle levels, and r²SCAN's with and without the coupling. Our own scripts extrapolate the first in plane waves and k-points, interpolate them onto the crystal's denser bands, and add the coupling's effect.", "caveats": ["No parameter was fitted to measurement, but r²SCAN is G₀W₀'s usual start here because it came nearest to measured gaps in tests, which may have included this crystal."]}, "notes": ["G₀W₀ from r²SCAN, by the DFT code, on the structure that r²SCAN+rVV10 relaxed in the DFT code, with the screening's full dependence on frequency and without phonons. Each band edge is then moved as spin–orbit coupling moves it in r²SCAN."], "caution": "Some of these results are doubtful; see the notes after them.", "structure": {"cell": {"a": 8.911, "b": 4.275, "c": 14.072}, "sites": [["Tl", "4c", 0.0601, 0.25, 0.1704], ["Hg", "4c", 0.3268, 0.25, 0.95], ["Cl", "4c", 0.2201, 0.25, 0.7909], ["Cl", "4c", 0.3441, 0.25, 0.5134], ["Cl", "4c", 0.4594, 0.25, 0.1044]], "relaxed_in": "r²SCAN+rVV10", "starting_structure": "a calculated one from the Materials Project"}, "values": {"band_gap_by_G₀W₀_plus_r²SCAN's_shift_by_spin–orbit_coupling_in_eV": 4.31, "least_direct_gap_by_G₀W₀_plus_r²SCAN's_shift_by_spin–orbit_coupling_in_eV": 4.31, "excess_of_the_least_direct_gap_over_the_band_gap_by_G₀W₀_plus_r²SCAN's_shift_by_spin–orbit_coupling_in_eV": 0}, "notes_on_the_results": {"notes": ["Band gap in G₀W₀, with spin–orbit coupling: 4.31 eV, direct, at the zone-boundary point k = (0, 0, 0.5). Other k-points, in another valley or along a flat band, lie so near an edge in energy that whether the gap is direct is too close to tell. Here k is in the reciprocal axes of the conventional cell. Without the coupling the band gap is 4.34 eV. The steps and the error that follow are of that gap.", "In r²SCAN without rVV10, G₀W₀'s two edge states lie 2.79 eV apart. With bare exact exchange in place of r²SCAN's exchange and correlation they would lie 9.6 eV apart, so screening takes back 5.3 eV. The quasiparticles' weights Z are 0.78 at the top and 0.80 at the bottom.", "Convergence: 12 k-points, with the screening and the empty bands cut off at 100 eV, give an unconverged 4.28 eV. Extrapolating the mesh, from 6 and 12 points, changes that by −0.02 eV. Extrapolating the basis, by runs with harder PAW files and cutoffs of up to 260 eV on a coarser mesh, and by a remainder that is fitted to higher cutoffs in small cells, changes it by +0.07 eV. An edge lies between the mesh's points, where the correction is interpolated. The numerical error is about ±0.07 eV, mostly from the basis."], "on_the_method": {"caveats": ["An edge lies between the mesh's points, where the correction is interpolated. The numerical error is about ±0.07 eV, mostly from the basis."], "uncertainty_of_the_calculation": {"band gap": "0.07 eV"}}}, "run_times": {"this_calculation": ["G₀W₀@r²SCAN quasiparticle energies with their ground state, 3 runs (20 atoms): from 22 s (6 k-points, 1,325 bands, 100 eV screening cutoff) to 61 s (2 k-points, 2,704 bands, 165 eV screening cutoff) on 16 vCPUs (AMD EPYC), summing to 2.1 min.", "G₀W₀@r²SCAN quasiparticle energies with their ground state, 2 runs (20 atoms, 2 k-points): 26 s (1,325 bands, 100 eV screening cutoff) and 42 s (1,434 bands, 105 eV screening cutoff) on 4 vCPUs (AMD EPYC).", "G₀W₀@r²SCAN quasiparticle energies with their ground state (20 atoms, 2 k-points, 5,227 bands, 260 eV screening cutoff): 90 s on 60 vCPUs (AMD EPYC).", "r²SCAN+rVV10 single point with band energies, 2 runs (20 atoms, 16 k-points): 8 s (bands at 2 k-points) and 9 s (bands at 5 k-points) on 4 vCPUs (AMD EPYC).", "r²SCAN single point, 2 runs (20 atoms): 16 s (16 k-points) and 35 s (72 k-points) on 4 vCPUs (AMD EPYC).", "r²SCAN single point with band energies (20 atoms, 16 k-points, bands at 60 k-points): 21 s on 16 vCPUs (AMD EPYC).", "r²SCAN single point with band energies, 3 runs (20 atoms, 16 k-points): from 8 s (bands at 2 k-points) to 25 s (bands at 17 k-points) on 4 vCPUs (AMD EPYC), summing to 53 s.", "r²SCAN+SOC single point with band energies (20 atoms, 16 k-points, with a search for the band edges over many further k-points): 36 s on 16 vCPUs (AMD EPYC).", "Together these used 2.5 vCPU-hours."]}}